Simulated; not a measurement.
{"formula": "MgCuGa", "space_group": "Pnma", "property": "electric field gradients and quadrupole couplings", "method": {"name": "r²SCAN", "program": "dft", "known_error": "In our tests on 74 crystals, 83 quadrupole couplings of various elements lay typically 10% from the measured ones, and within 25% four times in five, though small ones can be far off."}, "notes": ["The gradients are for atoms at rest. Vzz is the tensor's principal value of largest size. A coupling is the size of eQVzz/h, for the isotope's tabulated quadrupole moment Q (Stone, IAEA, INDC(NDS)-0833, 2021)."], "caution": "Some of these results are doubtful; see the notes after them.", "values": {"sites": {"Mg": {"Vzz_1e21_V_per_m2": 0.86, "asymmetry": 0.37, "isotope": "25Mg", "quadrupole_coupling_size_MHz": 4.14, "highest_NQR_line_MHz": 1.21}, "Cu": {"Vzz_1e21_V_per_m2": 2.98, "asymmetry": 0.53, "Vzz_axis": "at 83° to its shortest bond (to Ga)", "isotope": "63Cu", "quadrupole_coupling_size_MHz": 15.8, "highest_NQR_line_MHz": 8.29}, "Ga": {"Vzz_1e21_V_per_m2": -4.15, "asymmetry": 0.25, "isotope": "69Ga", "quadrupole_coupling_size_MHz": 17.2, "highest_NQR_line_MHz": 8.67}}}, "structure": {"cell": {"a": 6.291, "b": 3.969, "c": 7.601}, "sites": [["Mg", "4c", 0.0262, 0.25, 0.1743], ["Cu", "4c", 0.2759, 0.25, 0.8563], ["Ga", "4c", 0.1561, 0.25, 0.5485]], "relaxed_in": "r²SCAN", "starting_structure": "a calculated one from the Alexandria database"}, "ground_state": {"method": "r²SCAN", "program": "dft", "energy_above_hull_meV_per_atom": 38, "magnetic_order": "none"}, "notes_on_the_results": {"notes": ["By Löwdin's projections, Cu's d orbitals hold 9.77 electrons, and dxy + dx²−y² − (dxz + dyz)/2 − dz² is −0.03, with z along the axis of Vzz. These counts move charge from anions to cations, so they compare only between sites with like neighbours, and to about 0.03 electron. A positive imbalance makes Vzz more positive, but uneven p orbitals, which aren't counted, often outweigh it.", "At Mg and Ga, a coarser mesh of k-points may change the gradient by up to a quarter, or by 0.04 × 10²¹ V/m² where it is small.", "The remaining notes are on the crystal's structure and ground state.", "The crystal lies 38 meV per atom above another structure of this formula, one from our own calculations in space group Cmcm."]}, "run_times": {"this_property": ["r²SCAN single point with electric field gradients, 2 runs (12 atoms): 16 s (480 k-points) and 22 s (924 k-points) on 16 vCPUs (Intel Xeon).", "r²SCAN single point (12 atoms, 480 k-points): 17 s on 16 vCPUs (Intel Xeon).", "Together these used 15 vCPU-minutes."]}}